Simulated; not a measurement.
{"formula": "AgPb4O4Cl", "space_group": "P4/n", "property": "band gap under pressure", "method": {"name": "r²SCAN+rVV10, from cells of slightly less and more volume with the shape and atoms relaxed, at 0 K", "program": "dft", "known_error": "In our tests of r²SCAN on nine mostly stiff crystals without moments, the gap's dE/d ln V was on average 1.0 eV from the measured one and its dE/dP 7 meV per GPa, though a soft crystal's error per GPa can be many times that."}, "notes": ["Its molecules, chains or layers are only weakly bound to one another, so the modulus, and any slope per GPa, is rough.", "The slopes leave out spin–orbit coupling, which can change them.", "The remaining notes are on the crystal's structure and ground state.", "r²SCAN+rVV10 puts Cu's and Ag's filled d levels too high, so such a compound's gap is typically 0.8 to 1.5 eV too narrow, and can close.", "With spin–orbit coupling a gap in r²SCAN+rVV10 is usually too narrow, so it needn't be nearer the real one than the gap without."], "caution": "Some of these results are doubtful; see the notes after them.", "structure": {"origin_choice": 2, "cell": {"a": 8.156, "c": 6.251}, "sites": [["Ag", "2c", 0.25, 0.25, 0.0873], ["Pb", "8g", 0.063, 0.603, 0.2357], ["O", "8g", 0.0069, 0.8412, 0.081], ["Cl", "2c", 0.25, 0.25, 0.4943]], "relaxed_in": "r²SCAN+rVV10", "starting_structure": "a measured one from the Crystallography Open Database"}, "values": {"gap_slope_with_pressure_meV_per_GPa": -129, "gap_slope_with_log_volume_eV": 3.05, "least_direct_gap_slope_with_log_volume_eV": -0.08, "hydrostatic_bulk_modulus_GPa": 23.5}, "ground_state": {"method": "r²SCAN+rVV10", "program": "dft", "energy_above_hull_meV_per_atom": 11, "band_gap_eV": 2.49, "band_gap_with_spin_orbit_eV": 2.39, "magnetic_order": "none"}, "notes_on_the_results": {"notes": ["With 2% less and more volume (steps of 0.02 in ln V), and the shape and atoms relaxed, the pressure changes by +0.50 and −0.44 GPa, which is a bulk modulus of 23.5 GPa. Each 1% of volume changes a by 0.25% and c by 0.51%.", "The r²SCAN+rVV10 gap changes by −61 meV when squeezed and by +61 meV when stretched, so dE/d ln V is 3.05 eV and dE/dP is −129.5 meV per GPa.", "The least direct gap changes by +2 meV when squeezed and by −1 meV when stretched, so its dE/d ln V is −0.08 eV and its dE/dP is 3.5 meV per GPa.", "A slope of under 1 eV in the volume is within the method's error, so even its sign is unsure."]}, "run_times": {"this_property": ["r²SCAN+rVV10 relaxation in a fixed cell, 5 runs (20 atoms, 96 k-points): from 11 s (1 step) to 28 s (5 steps) on 16 vCPUs (AMD EPYC), summing to 91 s.", "r²SCAN+rVV10 single point with band energies, 3 runs (20 atoms, 24 k-points, bands at 24 k-points): 9 to 11 s each on 16 vCPUs (AMD EPYC), summing to 29 s.", "Together these used 32 vCPU-minutes."]}}